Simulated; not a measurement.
{"formula": "Ba2CrO3F", "space_group": "P4/nmm", "property": "relaxed structure and formation energy", "method": {"name": "r²SCAN+U (U = 1 eV on Cr)", "program": "dft", "known_error": "On oxides and halides with a U in our tests, it missed measured formation enthalpies by 0.03 eV per atom and volumes by 1% on average. Its competing phases and elements may have used any of our builds. Put on one zero, their energies agreed within 0.13 meV per atom in nine of ten, but about one magnetic run in fifty ended in another state."}, "notes": ["A learned potential took the relaxation's first steps, and DFT finished it. No distortion of lower symmetry was looked for, except any that an order of spins or orbitals brings, so the crystal may be unstable against one.", "The hull is built from a list of measured and predicted phases of these elements, in the same method. Most of those were relaxed by a learned potential and then loosely by DFT, which in a few left the potential's cell as it was.", "The energies of the metals with a U, and of O₂, F₂ and Cl₂, each have a shift that is fitted to measured formation enthalpies.", "In our tests on fluorides of Cr and Co, the method favoured the metal's higher valence by about 0.2 eV per metal atom, which bears on the energy above the hull.", "A label such as Ba1 counts that element's sites, in the structure's order.", "The formation energy is relative to bcc Ba, Cr's fitted energy, O₂'s fitted energy and F₂'s fitted energy.", "Our list of phases has no other structure of this formula, so none was compared.", "Its gap is called direct or indirect in the zone of the magnetic cell, which is twice as large as the crystal's primitive cell and folds its bands.", "In our tests on oxides, the gap in r²SCAN with a U missed measured ones by 0.5 eV on average, and was about as often too wide as too narrow.", "r²SCAN+U can choose the wrong magnetic order, or give one to a crystal that really has none."], "values": {"formation_energy_eV_per_atom": -3.046, "energy_above_hull_meV_per_atom": 0, "band_gap_eV": 2.65, "gap_is_direct": true, "least_direct_gap_eV": 2.65, "density_g_per_cm3": 6.01, "volume_Å3_per_atom": 15.54, "magnetic_order": "antiferromagnetic", "kind_of_order_is_decided_in_this_method": true, "net_moment_μB_per_formula_unit": 0.0, "dimensions_of_bonding": 3, "is_polar": false, "nearest_neighbours_Å": {"Cr–O": 1.9, "Cr–F": 2.48, "Ba–O": 2.63}, "neighbours": {"Ba1": "9 O (1 at 2.72 and 8 at 2.83 Å)", "Ba2": "4 O at 2.63 Å and 5 F (1 at 2.82 and 4 at 2.87 Å)", "Cr": "5 O (1 at 1.90 and 4 at 2.01 Å) and 1 F at 2.48 Å", "O1": "1 Cr at 1.90 Å and 5 Ba (1 at 2.72 and 4 at 2.83 Å)", "O2": "2 Cr at 2.01 Å (167° apart) and 4 Ba (2 at 2.63 and 2 at 2.83 Å)", "F": "1 Cr at 2.48 Å and 5 Ba (1 at 2.82 and 4 at 2.87 Å)"}, "shortest_distances_of_other_pairs_Å": {"Ba–Cr": 3.33, "Ba–Ba": 3.72, "Cr–Cr": 4.0}, "lowest_mixture_of_other_formulas": [{"formula": "Ba3Cr2O6", "space_group": "R-3c", "share_of_atoms": 0.786, "formation_energy_eV_per_atom": -2.703, "structure_is_by_analogy": true}, {"formula": "BaF2", "space_group": "Fm-3m", "share_of_atoms": 0.214, "formation_energy_eV_per_atom": -4.197, "structure_is_from": "the Materials Project"}], "energy_above_that_mixture_meV_per_atom": -22}, "structure": {"origin_choice": 2, "cell": {"a": 3.995, "c": 13.628}, "sites": [["Ba", "2c", 0.25, 0.25, 0.1043], ["Ba", "2c", 0.25, 0.25, 0.3772], ["Cr", "2c", 0.25, 0.25, 0.7657], ["O", "2c", 0.25, 0.25, 0.9049], ["O", "4f", 0.75, 0.25, 0.2511], ["F", "2c", 0.25, 0.25, 0.5839]], "relaxed_in": "r²SCAN+U (U = 1 eV on Cr)", "before_relaxation": {"source": "a calculated one from the Open Quantum Materials Database", "space_group": "P4/nmm", "origin_choice": 2, "cell": {"a": 4.003, "c": 13.687}, "sites": [["Ba", "2c", 0.25, 0.25, 0.104], ["Ba", "2c", 0.25, 0.25, 0.3786], ["Cr", "2c", 0.25, 0.25, 0.7678], ["O", "2c", 0.25, 0.25, 0.9086], ["O", "4f", 0.75, 0.25, 0.2517], ["F", "2c", 0.25, 0.25, 0.5797]]}}, "notes_on_the_results": {"notes": ["Through its 9 O, Ba1 shares faces with 5 Ba and 4 Cr, edges with 4 Ba, and corners with 8 Ba and 1 Cr. Through its 4 O and 5 F, Ba2 shares faces with 5 Ba and 4 Cr, edges with 4 Ba, and corners with 8 Ba and 1 Cr. Through its 5 O and 1 F, Cr shares faces with 8 Ba, and corners with 2 Ba and 4 Cr (Cr–O–Cr 167°).", "The relaxed crystal is itself among the listed phases, one built by analogy with a form of Ba₂ScO₃F.", "Occupations of the d shells' natural orbitals, out of 1 for each spin, with U = 1 eV on Cr: Cr, majority 0.98 × 3, 0.30, 0.29 and minority 0.24, 0.23, 0.12 × 3."]}, "run_times": {"relaxation_and_ground_state": ["The learned potential PET-OMat, first guess at the structure, which DFT may not use (14 atoms): 11 s on 4 vCPUs (AMD EPYC).", "r²SCAN+U single point, 11 runs: from 11 s (14 atoms, 32 k-points, spin-polarised, light settings) to 59 s (14 atoms, 196 k-points, spin-polarised) on 4 vCPUs (Intel Xeon), summing to 4.4 min.", "r²SCAN+U single point (28 atoms, 100 k-points, spin-polarised): 26 s on 16 vCPUs (Intel Xeon).", "r²SCAN+U relaxation, 2 runs (spin-polarised): 17 s (14 atoms, 50 k-points, 7 steps) and 32 s (28 atoms, 32 k-points, 6 steps) on 16 vCPUs (Intel Xeon).", "r²SCAN+U single point with band energies, 2 runs (28 atoms, 100 k-points, spin-polarised): 30 s (bands at 20 k-points) and 32 s (bands at 38 k-points) on 16 vCPUs.", "Together these used 55 vCPU-minutes."]}}